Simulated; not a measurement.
{"formula": "La4MnCl5", "space_group": "C2/m", "property": "band gap", "method": {"name": "HSE06, without phonons or spin–orbit coupling", "program": "dft", "known_error": "In our tests HSE06 left no gap in two magnets that are measured to have one of about 1 eV or more."}, "notes": ["The calculation keeps the crystal's symmetry, so it could miss a gap that needs orbitals or charges to order, or atoms to pair.", "The remaining notes are on the crystal's structure and ground state.", "Without a U, r²SCAN+rVV10 can turn an insulating oxide or halide with moments into a metal.", "r²SCAN+rVV10 can give a metal moments that are too large, or that the real one lacks, and can choose the wrong order."], "caution": "The crystal's structure or ground state is in some doubt; see the notes after the results.", "values": {"band_gap_eV": 0.0}, "structure": {"cell": {"a": 17.292, "b": 4.09, "c": 9.146, "beta": 126.15}, "sites": [["La", "4i", 0.1643, 0, 0.0901], ["La", "4i", 0.4338, 0, 0.669], ["Mn", "2a", 0, 0, 0], ["Cl", "2c", 0, 0, 0.5], ["Cl", "4i", 0.3592, 0, 0.1585], ["Cl", "4i", 0.2361, 0, 0.6233]], "relaxed_in": "r²SCAN+rVV10", "starting_structure": "a guess, made by putting other elements into a known structure and scaling its cell"}, "ground_state": {"method": "r²SCAN+rVV10", "program": "dft", "energy_above_hull_meV_per_atom": 87, "band_gap_eV": 0.0, "magnetic_order": "ferromagnetic", "kind_of_order_is_decided_in_this_method": false}, "notes_on_the_results": {"notes": ["The valence and conduction bands overlap, by at least 0.53 eV.", "Neither spin has a gap at the Fermi level in HSE06.", "The remaining notes are on the crystal's structure and ground state.", "The crystal's relaxation moved far from the starting structure.", "The magnetic order is undecided, since the lowest states are too close to rank with confidence."]}, "run_times": {"this_property": ["HSE06 single point with band energies, 2 runs (10 atoms, 60 k-points, bands at 5 k-points, spin-polarised): 63 s to 1.9 min each on 16 vCPUs (Intel Xeon).", "PBEsol+U single point, 2 runs (10 atoms, 12 k-points, spin-polarised): 9 to 27 s each on 4 vCPUs (Intel Xeon).", "PBEsol+U search for the lowest filling of the orbitals (10 atoms, 12 k-points, spin-polarised, light settings): 1.7 min on 4 vCPUs (Intel Xeon).", "Together these used 56 vCPU-minutes."]}}